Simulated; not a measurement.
{"formula": "Sr2Pt3Al9", "space_group": "C2/c", "property": "Bader charges", "method": {"name": "r²SCAN, with Bader's analysis of the density", "program": "our DFT code", "known_error": "In our tests on over 100 crystals, our DFT code's and VASP's mean charges of an element differed by 0.01 e in the median, and by about 0.3 e at most, in perchlorates, where our DFT code's match a calculation with all the electrons."}, "notes": ["Sites are numbered by element in the order of the structure's list, and are given only where an element's atoms differ by 0.05 e or more.", "A Bader charge is not an oxidation state: in a salt it's usually smaller, and in an alloy it also counts how the atoms share the space.", "Our own script averages the atoms' charges, and gives any maximum of the density on a bond between two like atoms of a non-metal or metalloid to those atoms.", "Electrons between the atoms, as in an electride, count as an atom's unless the density has a maximum there.", "The values leave out spin–orbit coupling."], "structure": {"cell": {"a": 13.346, "b": 7.662, "c": 10.665, "beta": 114.76}, "sites": [["Sr", "8f", 0.1682, 0.0834, 0.2495], ["Pt", "4c", 0.25, 0.25, 0], ["Pt", "8f", 0.0849, 0.245, 0.5005], ["Al", "4e", 0, 0.3783, 0.25], ["Al", "8f", 0.0596, 0.0868, 0.9273], ["Al", "8f", 0.1008, 0.3192, 0.748], ["Al", "8f", 0.0997, 0.4167, 0.0524], ["Al", "8f", 0.2242, 0.4186, 0.4297]], "relaxed_in": "r²SCAN", "starting_structure": "a calculated one from the Alexandria database"}, "values": {"mean_charges_e": {"Sr": 1.2, "Pt": -4.35, "Al": 1.18}, "charges_of_unlike_sites_e": {"Al1": 0.79, "Al2": 1.32, "Al3": 0.87, "Al4": 1.45, "Al5": 1.29}, "mean_basin_volumes_Å3": {"Sr": 17.0, "Pt": 37.8, "Al": 11.1}}, "ground_state": {"method": "r²SCAN", "program": "our DFT code", "energy_above_hull_meV_per_atom": 11, "magnetic_order": "none"}, "run_times": {"this_property": ["Our DFT code, r²SCAN single point with Bader charges (28 atoms, 196 k-points): 42 s on 16 vCPUs (AMD EPYC)."]}}